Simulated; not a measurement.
{"formula": "Ba(N3)2", "space_group": "P2_1/m", "property": "lattice thermal conductivity", "of": {"temperature_K": 600}, "method": {"name": "the phonons' Boltzmann equation with three-phonon, four-phonon and isotope scattering, and wave-like tunnelling between branches, on forces from r²SCAN", "program": "The DFT code, phono3py 4.13 and FourPhonon 1.3, with our own scripts for the force constants", "known_error": "In our tests near 300 K, some in PBEsol, crystals that were too anharmonic for this method or had imaginary modes came out at 0.3 to 4 times the measured value."}, "notes": ["Wavevectors q are in the reciprocal axes of the conventional cell.", "The remaining notes are on the crystal's structure and ground state.", "r²SCAN makes azides too stable beside N₂. So an azide can seem stable though the real one would release energy by giving off N₂.", "The gap in r²SCAN is typically 20 to 30% too narrow, by our tests."], "caution": "Some of these results are doubtful; see the notes after them.", "values": {"conductivity_W_per_m_K": null}, "structure": {"cell": {"a": 5.451, "b": 4.389, "c": 9.632, "beta": 99.26}, "sites": [["Ba", "2e", 0.1723, 0.25, 0.2174], ["N", "2e", 0.1384, 0.25, 0.9033], ["N", "2e", 0.3506, 0.25, 0.8923], ["N", "2e", 0.5613, 0.25, 0.8838], ["N", "2e", 0.709, 0.25, 0.3342], ["N", "2e", 0.7423, 0.25, 0.4576], ["N", "2e", 0.7752, 0.25, 0.5813]], "relaxed_in": "r²SCAN", "starting_structure": "a measured one from the Crystallography Open Database"}, "ground_state": {"method": "r²SCAN", "program": "dft", "energy_above_hull_meV_per_atom": 65, "magnetic_order": "none"}, "notes_on_the_results": {"notes": ["The conductivity isn't settled, since the calculation gives its phonons a mean width of 56.0% of their frequencies, counting none as over 100%, which is too wide for the method, whose limit is 8%. That width may be the method's error, since the crystal has stiff bonds, with phonons up to 2226 cm⁻¹, and where such bonds swing, as in a molecular ion, this method can overstate four-phonon scattering. Without four-phonon scattering, whose calculated rates are unsure once they are so high, the mean width would be 4.2%. The fitted force constants give no imaginary phonon.", "The solution itself came to 1.23 W/(m K), as a mean over directions. That and the figures below may be far off, and count as no values. In our tests, crystals that were too anharmonic mostly came out at 0.4 to 0.9 times their measured conductivities, but CuI at 4 times. The force constants were fitted to the forces in 100 randomly displaced supercells, with Born charges found by perturbation theory with r²SCAN.", "By direction, the solution came to 1.14 W/(m K) along a, 0.29 along b and 2.25 along c.", "The heat capacity is 2.10 MJ/(m³ K). In displacements as large as classical thermal motion's, the cubic forces are 26% of the harmonic ones. The strongest bonds set that figure, which says little of a loosely held atom. Over all the modes, most of which carry little heat, the phonons' widths are on average 56.0% of their frequencies, and would be 4.2% without four-phonon scattering. Four-phonon collisions make 75% of the scattering of those that carry the heat.", "Half of the heat is carried by phonons below 44 cm⁻¹, and nine tenths below 122, in a spectrum that reaches 2226 and whose widest gap runs from 664 to 1380. Half is carried by free paths of over 1.2 nm, in modes that hold 1.1% of the heat capacity. Half is carried by phonons that are faster than 2.0 km/s, and half by those that live longer than 0.66 ps. These medians follow whichever modes still carry the heat, so more scattering can raise them. Those figures are of the mean over directions. In the worst one, half of the heat is carried by modes that hold 0.51% of the heat capacity, and the carriers' velocities have a median component that way of 1.6 km/s, and their lifetimes a median of 0.80 ps. In the best, those are 0.64%, 1.4 km/s and 0.50 ps.", "By frequency, in steps of 20 cm⁻¹ from zero, the shares of the heat are 11, 34, 24, 15, 3, 3, 3, 2 and 1%, with 4% above 180. By branch, counted from the lowest at each wavevector, the first 6 carry 22, 35, 17, 7, 5 and 2%, and the other 36 together 13%.", "These are the 8 modes with the largest shares of the heat on this mesh of 585 wavevectors, each with its number of equivalent wavevectors, its frequency, speed and lifetime, and their joint share: branch 3 at q = (0, 1/13, 0), ×2, 24 cm⁻¹, 4.1 km/s, 3.1 ps, 4.3%; branch 2 at q = (0, 1/13, 0), ×2, 14 cm⁻¹, 2.4 km/s, 7.7 ps, 3.5%; branch 3 at q = (1/9, 0, 0), ×2, 32 cm⁻¹, 4.4 km/s, 1.6 ps, 3.2%; branch 2 at q = (1/9, 1/13, 0), ×4, 22 cm⁻¹, 2.4 km/s, 2.7 ps, 2.5%; branch 2 at q = (1/9, 0, 0), ×2, 16 cm⁻¹, 2.4 km/s, 3.5 ps, 1.9%; branch 2 at q = (1/9, 1/13, −1/5), ×4, 26 cm⁻¹, 2.4 km/s, 1.6 ps, 1.5%; branch 1 at q = (0, 1/13, 0), ×2, 10 cm⁻¹, 1.9 km/s, 4.8 ps, 1.5%; branch 2 at q = (0, 1/13, 1/5), ×4, 19 cm⁻¹, 2.1 km/s, 1.6 ps, 1.2%. The modes nearest Γ also stand for the longer waves that the mesh misses, so their shares, and those of the lowest frequencies, depend on the mesh. The four-phonon rates are sampled at random, so the lifetime and share of a mode that is scattered mostly that way can be far off.", "It would be 59% higher without four-phonon scattering, the same with one isotope of each element, and the same by relaxation times, which treat every collision as resisting the flow. Tunnelling between modes gives 90% of it, or 1.1 W/(m K), which is left out of the shares of the heat above. In grains of 100 nm, whose walls scatter every phonon, it is 1.23 W/(m K), or 100% as much. Of the heat in those grains, tunnelling aside, half is carried below 46 cm⁻¹ and nine tenths below 123, and the lowest three branches carry 73%. With the bulk crystal's tunnelling, the conductivity within such a grain is 1.14 W/(m K) along a, 0.28 along b and 2.25 along c. Tunnelling isn't calculated again for the mean values without four-phonon scattering, with one isotope of each element and in grains, but is held at 1.1 W/(m K).", "By the fitted force constants, the lowest optical mode at Γ is 45 cm⁻¹, moving the atoms mostly along a, with 76% of its kinetic energy on Ba and 24% on N; and the lowest mode of the waves that double the cell, at q = (0, 0, 1/2), is 25 cm⁻¹, moving the atoms mostly along b, with 72% of its kinetic energy on Ba and 28% on N. Under 40 cm⁻¹ the fit can be off by tens of cm⁻¹, and can hide a weak instability.", "At 600 K its phonons are strongly damped. Heat then also shifts their frequencies, which is left out, and can change the value by a third or more. The widths and the four-phonon share may be too high, and the conductivity too low, since the crystal has stiff bonds, with phonons up to 2226 cm⁻¹, and where such bonds swing, as in a molecular ion, this method can overstate four-phonon scattering.", "A separate calculation of its harmonic spectrum, by frozen waves, found no imaginary mode at its own wavevectors."]}, "run_times": {"this_property": ["Drawing of randomly displaced supercells: 2 s on 4 vCPUs (Intel Xeon).", "r²SCAN single point, 64 runs: from 5 s (70 atoms, 4 k-points) to 12 s (70 atoms, 6 k-points) on 16 vCPUs (AMD EPYC), summing to 9.1 min.", "r²SCAN single point, 40 runs: from 9 s (42 atoms, 6 k-points) to 15 s (42 atoms, 2×2×2 k-mesh) on 4 vCPUs (AMD EPYC), summing to 8.6 min.", "r²SCAN DFPT permittivity and Born charges with their ground state (14 atoms, 48 k-points, further k-points of its own for the field's response): 13 s on 16 vCPUs (AMD EPYC).", "phono3py and FourPhonon, phonon Boltzmann transport with three-phonon scattering and randomly sampled four-phonon processes, after a fit of force constants to given forces (14 atoms, 585 three-phonon q-points): 6.6 min on 16 vCPUs (AMD EPYC).", "Together these used 4.8 vCPU-hours."]}}